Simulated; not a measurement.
{"molecule": "ZnEt2(SMe2)", "what": "The cross section and rate for the ionisation of (dimethyl sulfide)diethylzinc by electrons, with its polarisability, in the gas", "formula": "C6H16SZn", "ligands": {"Et": "ethyl", "SMe2": "dimethyl sulfide"}, "about": "Each species is calculated as one molecule in vacuum, in its lowest form found. Molecules are chosen to fill series, and some have never been made.", "series": ["The ions of Zn(SMe2)X2, in the gas", "The ions of ZnEt2L (L neutral), in the gas"], "method": {"structure": "The lowest form found of the neutral, a singlet, from starts that the learned potential OrbMol-v2 proposed. It was relaxed in ωB97X-D3(BJ), in PySCF.", "cross_section": "The binary-encounter-Bethe (BEB) model of Kim and Rudd (Phys. Rev. A 50, 3954), a formula with no fitted constant, on the binding and kinetic energies of Hartree–Fock orbitals from PySCF 2.15.1. Those are in def2-TZVP. The level with the largest share (100%) of the orbital that ωB97X-D3(BJ)'s ion lacks is moved to ωB97M-V's vertical ionisation energy, as is any that lies above that, and the others keep Hartree–Fock's energies, which are often too deep. The rates depend strongly on those levels, so they're rougher than the peak. It's the total over all the ions that a collision gives, but leaves out excitation followed by autoionisation. Orbitals of like energies are listed together. Atoms beyond Ne have that basis uncontracted, and SBKJC core potentials, after Huo and Kim (Chem. Phys. Lett. 319, 576). Ionisation from those cores is left out.", "on_G₀W₀'s_levels": "The same sum, on ωB97X-D3(BJ)'s orbitals in that basis, with their binding energies from PySCF's G₀W₀ (density-fitted, by analytic continuation), and with no level moved. Each estimates a band of the photoelectron spectrum, without spin–orbit coupling, though beyond about 20 eV a real band often breaks up into satellites. Levels that DFT puts deeper than 40 eV only keep DFT's energies, and are marked so. A level's make-up is Löwdin's, in the free atoms' orbitals.", "dipole_and_polarisability": "ωB97M-V without its VV10 term, in PySCF, with all electrons in x2c-TZVPPall and diffuse functions. The polarisability is the electronic part alone, from the dipole in small static fields."}, "checks_against_measurements": ["On 13 measured peak cross sections of main-group molecules (etchants, CO2 and halides of Si, Ga, Ge and Sn), BEB on Hartree–Fock's levels is off by a mean of 1.54 Å² (20.6%), and it misses the limits that were set beforehand (20% in values, 50% in their differences, and 85% of those with the right sign). Its mean signed error is -9.8%, and its largest is 3.71 Å². Its differences between related molecules are 38% off, and 10 of the 11 that are clearly not zero have the right sign. On those 13, BEB on G₀W₀'s levels is off by 22.7%, and misses the limits too. On 7 more (alcohols, oxides of nitrogen and C2H2), which are too few to judge, the two are off by 12.5% and 20.6%, or 16.1% and 19.5% with a rough value for SiMe4.", "The rates, and the cross sections away from the peak, aren't checked.", "On 240 measured photoelectron bands up to 20 eV, of 50 small closed-shell molecules with no metal (matched in order), G₀W₀ is off by a mean of 0.24 eV (1.6%) and at most 1.0 eV, which passes the limit of 3% that was set beforehand. On 58 measured first bands of closed shells, many with heavy atoms, G₀W₀ is off by a mean of 0.15 eV (1.3%) and at most 0.5 eV, which passes the limit of 3% that was set beforehand. Radicals' aren't checked.", "On 16 measured polarisabilities (of hydrides, halides, three metallocenes and OsO4), ωB97M-V is off by a mean of 0.31 Å³ (3.6%), which passes the limit of 6% that was set beforehand, as do its trends. It had no case like this one, so this counts as unchecked."], "vertical_ionisation_energy_eV": {"ωB97M-V": 8.12, "PBE0-D3(BJ)": 7.79, "r²SCAN-D4": 7.66, "B2GP-PLYP-D3(BJ)": 7.98}, "Hartree–Fock_orbitals_[binding_eV,kinetic_eV,electrons]": [[8.8, 33.1, 2, "moved to the ionisation energy"], [9.3, 33.3, 2], [11.1, 25.6, 2], [12.4, 28.6, 4], [12.7, 25.8, 2], [12.9, 35.3, 2], [13.1, 31.4, 2], [14.1, 29.5, 2], [14.9, 27.8, 4], [15.2, 28.2, 2], [15.4, 24.5, 2], [15.9, 27.4, 2], [16.3, 26.4, 2], [17.0, 23.8, 4], [19.8, 244.0, 2], [20.3, 293.5, 8], [21.7, 47.8, 2], [22.0, 68.5, 2], [22.6, 28.4, 2], [26.6, 34.7, 6], [29.7, 22.2, 2], [104.9, 151.2, 6], [157.2, 79.2, 2], [305.2, 436.0, 12]], "BEB_cross_section_Å²": {"10 eV": 0.519, "12 eV": 1.35, "15 eV": 3.58, "20 eV": 8.74, "30 eV": 16.3, "50 eV": 22.5, "70 eV": 23.8, "100 eV": 23.1, "200 eV": 18.4, "500 eV": 11.0, "1000 eV": 6.75}, "its_peak": {"eV": 73, "Å²": 23.8}, "BEB_rate_coefficient_for_Maxwellian_electrons_m³_per_s": {"kT = 2 eV": {"value": 7.9e-16, "with_the_methods'_highest_and_lowest_ionisation_energies": [7.9e-16, 9.4e-16]}, "kT = 3 eV": {"value": 5.5e-15, "with_the_methods'_highest_and_lowest_ionisation_energies": [5.5e-15, 6e-15]}, "kT = 5 eV": {"value": 3.3e-14, "with_the_methods'_highest_and_lowest_ionisation_energies": [3.3e-14, 3.5e-14]}, "kT = 10 eV": {"value": 1.7e-13, "with_the_methods'_highest_and_lowest_ionisation_energies": [1.7e-13, 1.7e-13]}}, "on_G₀W₀'s_levels": {"G₀W₀_levels_[binding_eV,kinetic_eV,electrons,make-up]": [[8.3, 34.9, 2, "80% C 2p"], [8.8, 38.8, 2, "54% S 3p, 24% C 2p"], [10.6, 29.0, 2, "33% S 3p, 31% C 2p"], [11.7, 35.3, 2, "49% C 2p, 48% H 1s"], [11.8, 28.5, 2, "51% C 2p, 47% H 1s"], [12.0, 28.6, 2, "45% S 3p, 27% C 2p"], [12.1, 44.3, 2, "73% C 2p, 21% H 1s"], [12.3, 32.4, 2, "74% C 2p"], [13.3, 31.9, 2, "56% C 2p, 22% H 1s"], [13.9, 35.0, 2, "63% C 2p, 30% H 1s"], [14.1, 48.9, 4, "57% C 2p, 28% H 1s"], [14.4, 25.8, 2, "64% C 2p, 32% H 1s"], [14.8, 38.4, 2, "58% C 2p, 35% H 1s"], [15.2, 57.6, 2, "49% C 2p, 24% H 1s"], [15.5, 260.7, 4, "86% Zn 3d"], [15.6, 174.1, 2, "53% Zn 3d, 27% C 2p"], [15.6, 235.2, 4, "76% Zn 3d"], [15.8, 135.9, 2, "41% Zn 3d, 34% C 2p"], [15.9, 100.7, 2, "38% C 2p, 28% Zn 3d"], [19.3, 35.8, 2, "39% C 2s, 37% H 1s"], [19.4, 41.3, 2, "38% C 2s, 35% H 1s"], [20.1, 26.4, 2, "31% S 3s, 24% H 1s"], [23.3, 35.3, 6, "58% C 2s, 32% H 1s"], [25.5, 22.0, 2, "37% S 3s, 33% C 2s"], [89.3, 150.6, 6, "100% Zn 3p", "DFT's"], [136.6, 78.8, 2, "99% Zn 3s", "DFT's"], [279.3, 435.6, 12, "99% C 1s", "DFT's"]], "BEB_cross_section_Å²": {"10 eV": 0.551, "12 eV": 1.48, "15 eV": 4.28, "20 eV": 9.76, "30 eV": 17.6, "50 eV": 24.0, "70 eV": 25.4, "100 eV": 24.8, "200 eV": 20.1, "500 eV": 12.2, "1000 eV": 7.51}, "its_peak": {"eV": 74, "Å²": 25.4}, "BEB_rate_coefficient_for_Maxwellian_electrons_m³_per_s": {"kT = 2 eV": 8.8e-16, "kT = 3 eV": 6.2e-15, "kT = 5 eV": 3.7e-14, "kT = 10 eV": 1.8e-13}, "agreement": "Its first level, at 8.26 eV, is 2% above ωB97M-V's vertical ionisation energy. Its peak is 7% above that on Hartree–Fock's levels, and its rate at kT = 3 eV is 13% above theirs."}, "in_ωB97M-V": {"dipole_moment_D": 2.97, "mean_polarisability_Å³": 18.7}, "atoms_in_ωB97X-D3(BJ)_Å": "Zn 0.000 0.000 0.000; C -0.066 0.860 2.819; C 0.739 1.021 1.519; H -0.061 -0.185 3.173; H 0.324 1.479 3.647; H -1.129 1.134 2.690; H 1.786 0.716 1.697; H 0.796 2.092 1.248; C -1.406 -2.272 -1.245; C -0.250 -1.286 -1.477; H -1.573 -2.949 -2.102; H -1.225 -2.911 -0.365; H -2.365 -1.756 -1.056; H 0.685 -1.850 -1.640; H -0.418 -0.732 -2.420; C -1.953 2.886 0.215; S -2.415 1.182 -0.111; C -2.654 1.260 -1.889; H -1.056 3.165 -0.355; H -1.728 2.964 1.287; H -2.783 3.564 -0.031; H -1.734 1.590 -2.394; H -3.483 1.938 -2.137; H -2.899 0.246 -2.231", "run_times": ["ωB97X-D3(BJ) relaxations of a neutral species, with its vibrations, and its single points in four functionals and with spin–orbit coupling, and its ions at that structure, its Hartree–Fock orbitals and its dipole in small fields, in PySCF (24 atoms): 1,477 s on 8 vCPUs (AMD EPYC).", "ωB97X-D3(BJ) single points of a neutral and its cation, with the neutral's Hartree–Fock orbitals and G0W0 levels, in PySCF (24 atoms): 400 s on 8 vCPUs (AMD EPYC)."]}